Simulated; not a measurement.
{"formula": "CsRh5S8", "space_group": "C2/m", "property": "orbital make-up of the electronic states", "method": {"name": "r²SCAN, with Löwdin's projections of the states", "program": "our DFT code", "known_error": "In our tests on 61 crystals, our DFT code and VASP agreed within 0.05 eV on a centre and 1 point on a share nine times in ten, but another choice of orbitals often changes a share by 10 to 60% of itself, and typically moves a centre by 0.1 eV, or by 0.3 for an early metal's d and 0.7 for a metal's p."}, "notes": ["Our DFT code projects the states on free atoms' orbitals, made orthogonal by Löwdin's method, and our own script averages over energy, so counts and shares are approximate.", "A shell's centre is the mean energy of the middle 80% of its filled states, over all its element's atoms, and its marks are the means around their 10% and 90% points. Its count includes its share of the bonds, so a formally empty shell has one too.", "Energies are from the valence-band top, and states are counted down to −12 eV, or −17 for Cs 5p and S 3p. A shell may have gaps between its marks, so its centre is a mean and needn't be a level. Weight in a distant band can pull a mark far out, and the centre too.", "The shares of the highest filled and the lowest empty state are means over any states that are degenerate with them. Those within 0.3 eV can differ, since a flatter band nearby can outweigh that state.", "The rest of the states lies in shells that aren't named, such as most elements' outer s, or in no orbital, as between the atoms. Most metals' empty p shells aren't projected on, so their neighbours' counts and shares take in part of that weight.", "The empty d shell of Cs isn't projected on, so the other atoms' shares take in part of that weight.", "These states are calculated without spin–orbit coupling, which would split Cs 5p."], "values": {"filled_shells": {"Cs 5p": {"electrons_per_atom": 6.0, "centre_eV": -8.82, "lower_mark_eV": -9.7, "upper_mark_eV": -7.8}, "Rh 4d": {"electrons_per_atom": 7.8, "centre_eV": -2.76, "lower_mark_eV": -5.5, "upper_mark_eV": -0.7}, "S 3p": {"electrons_per_atom": 4.4, "centre_eV": -3.79, "lower_mark_eV": -6.0, "upper_mark_eV": -0.8}}, "shares_within_0.3_eV_of_the_valence_band_top_percent": {"Rh 4d": 54, "S 3p": 43, "the rest": 3}, "shares_within_0.3_eV_of_the_conduction_band_bottom_percent": {"Rh 4d": 50, "S 3p": 40, "the rest": 10}, "shares_of_the_highest_filled_state_percent": {"S 3p": 55, "Rh 4d": 43, "the rest": 2}, "shares_of_the_lowest_empty_state_percent": {"Rh 4d": 53, "S 3p": 36, "the rest": 11}}, "structure": {"cell": {"a": 18.174, "b": 3.527, "c": 8.685, "beta": 105.73}, "sites": [["Cs", "2a", 0, 0, 0], ["Rh", "2d", 0, 0.5, 0.5], ["Rh", "4i", 0.1599, 0, 0.4728], ["Rh", "4i", 0.2028, 0, 0.8289], ["S", "4i", 0.0778, 0, 0.6349], ["S", "4i", 0.2619, 0, 0.3444], ["S", "4i", 0.323, 0, 0.0162], ["S", "4i", 0.412, 0, 0.6622]], "relaxed_in": "r²SCAN", "starting_structure": "a calculated one from the Alexandria database"}, "ground_state": {"method": "r²SCAN", "program": "our DFT code", "energy_above_hull_meV_per_atom": 0, "magnetic_order": "none"}, "notes_on_the_results": {"notes": ["The highest energy at which Cs 5p holds most of the states is −7.71 eV, and the next band begins 0.70 eV above that.", "The remaining notes are on the crystal's structure and ground state.", "At its size, the gap in r²SCAN is typically 20 to 40% too narrow, by our tests, and can be under half the real one."]}, "run_times": {"this_property": ["Our DFT code, r²SCAN single point with density of states (14 atoms, 324 k-points, 1,792-point k-mesh for the density of states): 99 s on 16 vCPUs (Intel Xeon)."]}}